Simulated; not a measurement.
{"material": "amorphous SiO₂/largely crystalline HfO₂ with an oxide layer of 75% Lu and 25% Dy", "family": "dipole layers between amorphous silica and largely crystalline hafnia", "design": {"dopant": "Dy", "codopant": "Lu", "share": 75}, "added_cations_1e14_per_cm2": {"Dy": 1.81, "Lu": 5.44}, "method": "Learned potentials made this structure. NEP89 quenched the two films, and PET-MAD relaxed them, and then, with every mass set to 25 u, melted the middle of the stack at 5000 K, held it at 3200 K for 4.5 ps, cooled it to 1400 K in 9 ps and then to 100 K, and relaxed it. r²SCAN in our DFT code at 500 eV (PAW, Γ point, dipole correction) then relaxed it for up to 12 steps, towards 0.12 eV/Å. Atoms tagged 0 stayed where the potentials put them, and those tagged 2 moved as one body. The undoped stacks' and crystalline oxides' values were calculated beforehand in our DFT code, with the same PAW files. A threshold shift is the vacuum step of a blank, which is the same stack with a layer of HfO₂, less this stack's. The learned potential is poor for open 4f shells, so it melted Y in place of Dy, and only the DFT relaxation tells the two apart. There Dy is trivalent, with its 4f electrons held in the core, so their levels are left out of the gap.", "check_against_measurements": "This method missed its check: for six elements, differences between mean shifts were 0.32 V off, where 0.25 was allowed and predicting no change gives 0.44. That supports a large change's direction, and not its size. The other quantities are unchecked. Measured with Dy alone, in other stacks: about −0.25 V from a 1 nm cap, of which an unknown share reached the interface (Van Elshocht et al., Journal of Vacuum Science and Technology B 27, 209, 2009). No measured shift was compared for Lu.", "limits": "There is no silicon channel, gate metal or fixed charge, and the layer was put at the interface by hand. The potentials have no explicit long-range electrostatics. PET-MAD's energies favour large dipoles more than r²SCAN's do, so it probably exaggerates differences between layers. The slab's free faces can set its gap. The melt's height is fixed by an assumed volume for each oxide, which the added thickness mostly repeats.", "note": "This is one small glass. Its step scatters from glass to glass by 0.6 to 1.2 V, depending on the layer, so only the mean of many is a prediction. A state's shares are as our DFT code divides it among the atoms, and another division would give other shares.", "caution": "Some of these results are doubtful; see the notes after them.", "zero_of_the_shifts": "The blank only adds HfO₂ to HfO₂, which should shift nothing, yet its vacuum step lies 0.26 ± 0.05 V from that of the stack with no layer, for an unknown cause. So the zero of these shifts is unsure by about that much, and those from the blank were mostly more negative than the measured ones.", "threshold_shift_of_all_cells_V": {"mean": -0.384, "standard_error": 0.072, "cells": 127, "mean_from_the_stack_with_no_layer": -0.117}, "r2SCAN": {"vacuum_step_hafnia_less_silica_eV": -1.639, "slab_gap_eV": 3.944, "highest_filled_state_shares": {"O": 0.89, "Si": 0.01, "Hf": 0.01, "Lu": 0.08, "Dy": 0.01}, "lowest_empty_state_shares": {"O": 0.51, "Si": 0.01, "Hf": 0.43, "Lu": 0.05, "Dy": 0.01}, "threshold_shift_V": 0.273, "largest_force_left_eV_per_angstrom": 0.059, "dopants": {"Dy": {"effective_coordination_number": 4.84, "oxygen_bond_angstrom": 2.254, "share_of_its_oxygens_on_Si": 0.5, "share_of_its_oxygens_on_Hf": 0.5}, "Lu": {"effective_coordination_number": 5.41, "oxygen_bond_angstrom": 2.211, "share_of_its_oxygens_on_Si": 0.46, "share_of_its_oxygens_on_Hf": 0.65}}, "Si_O_Si_bridges": 40, "oxygens_on_one_Si": 16, "O_O_bonds": 0}, "structure_from_the_learned_potentials": {"cell_angstrom": [10.5, 10.5, 29.0], "elements": "O O O O O Si Si O Si Si Si Si O O O O O O Si O O O Si O Si Si O Si Si O O O O O O Si O O O O Si O O O O Si Si Si O O O Si Si Si O O O O O O O Si O O O Si O O Si Si O O Hf O O O Hf Hf O O O O Hf O O Hf O O Hf O Hf O O O Hf O O O O O Hf Hf O O O O O O O Hf O O O O O O O Hf Hf Hf Hf O O O O O Hf O O Hf Hf O O Hf Hf O O Hf Hf O Hf Hf O O Lu O Lu O O Lu Dy O Lu Lu O O O Dy O O Lu O O O", "tags": "00011101110100101100001110110011101000110001010010101100001001111000111112211211212111211122221112222112222221121112112221112222221211211211122111111111111111111111", "positions_angstrom": [[0.65, 7.372, 8.604], [7.923, 1.244, 8.833], [8.606, 9.774, 5.82], [0.176, 4.66, 12.025], [2.932, 0.208, 10.822], [7.552, 6.975, 10.002], [7.054, 9.508, 6.262], [7.407, 5.634, 10.884], [8.074, 2.85, 9.248], [9.122, 6.439, 15.939], [3.577, 5.791, 7.195], [6.366, 8.784, 15.397], [9.646, 9.429, 8.127], [1.666, 3.479, 5.268], [6.43, 7.985, 10.562], [0.365, 2.667, 7.366], [8.198, 3.974, 12.712], [3.866, 7.533, 10.174], [6.63, 6.561, 6.998], [2.725, 1.775, 6.889], [2.504, 6.864, 6.596], [7.392, 6.573, 8.442], [9.877, 0.728, 12.606], [0.515, 0.841, 11.433], [6.204, 4.516, 11.0], [6.426, 0.661, 8.57], [5.449, 0.598, 9.863], [9.502, 3.557, 11.896], [10.016, 9.482, 6.559], [9.395, 3.806, 5.495], [9.294, 3.107, 10.325], [8.994, 7.718, 10.143], [4.489, 2.064, 15.281], [0.58, 0.2, 6.376], [4.765, 1.508, 12.348], [1.262, 1.297, 7.379], [8.175, 3.65, 7.808], [7.003, 2.709, 5.569], [6.732, 3.268, 10.076], [4.941, 5.154, 10.182], [0.353, 3.848, 6.219], [1.536, 0.612, 8.808], [5.041, 6.431, 7.286], [5.591, 4.113, 12.434], [3.737, 4.37, 6.449], [4.98, 7.982, 11.299], [5.783, 1.675, 5.878], [3.136, 2.977, 5.884], [7.722, 6.406, 16.763], [4.432, 2.27, 5.151], [2.433, 3.823, 13.14], [7.929, 3.869, 6.222], [3.525, 5.922, 10.057], [1.408, 0.094, 10.336], [6.676, 9.743, 7.835], [6.801, 7.912, 6.093], [5.627, 1.62, 7.512], [6.175, 0.134, 5.436], [4.975, 9.553, 11.834], [0.434, 5.36, 6.836], [0.163, 8.031, 6.143], [10.183, 8.429, 9.312], [0.702, 9.133, 10.356], [9.211, 6.674, 14.376], [4.717, 7.141, 12.611], [0.928, 6.899, 7.049], [2.892, 5.455, 8.626], [7.207, 5.324, 6.111], [4.467, 0.467, 11.152], [1.66, 5.106, 12.498], [2.447, 5.518, 11.156], [1.641, 6.413, 13.497], [0.046, 3.478, 17.32], [1.611, 0.154, 21.836], [10.355, 8.259, 23.846], [6.719, 6.61, 20.226], [6.756, 7.931, 18.516], [3.358, 1.571, 22.32], [8.699, 7.326, 18.859], [5.042, 3.648, 17.743], [6.859, 0.201, 23.791], [3.452, 8.306, 16.613], [10.356, 6.819, 22.323], [7.13, 9.546, 19.598], [7.645, 9.233, 14.5], [8.566, 5.489, 19.793], [5.106, 7.934, 22.033], [4.842, 8.805, 19.127], [3.376, 7.653, 18.428], [4.883, 1.012, 17.894], [5.107, 9.407, 23.421], [8.618, 5.405, 21.837], [3.357, 0.201, 23.792], [8.604, 7.931, 22.035], [3.467, 2.505, 18.396], [3.36, 1.174, 20.075], [8.393, 0.448, 12.075], [6.853, 8.26, 23.849], [5.107, 2.685, 22.029], [6.859, 5.45, 23.792], [5.107, 4.156, 23.42], [1.712, 5.154, 19.688], [10.152, 9.87, 18.536], [10.36, 5.45, 23.796], [3.357, 5.452, 23.794], [3.358, 8.261, 23.847], [8.618, 0.154, 21.837], [1.61, 5.404, 21.837], [10.359, 0.199, 23.794], [0.108, 7.885, 18.507], [10.466, 1.47, 20.154], [8.608, 2.682, 22.034], [3.332, 6.423, 20.167], [2.084, 1.028, 17.754], [10.182, 10.255, 13.901], [1.607, 7.932, 22.036], [1.64, 6.451, 18.148], [4.263, 3.419, 13.708], [3.356, 6.822, 22.322], [6.855, 6.821, 22.323], [1.608, 9.406, 23.422], [0.077, 6.544, 20.206], [5.155, 6.392, 18.158], [3.471, 3.912, 19.887], [5.112, 0.158, 21.836], [10.359, 3.01, 23.844], [8.608, 9.405, 23.422], [6.856, 3.011, 23.845], [1.61, 2.682, 22.032], [1.61, 4.156, 23.421], [1.425, 0.268, 19.508], [3.36, 3.01, 23.846], [6.716, 1.52, 20.249], [5.269, 5.012, 19.702], [6.856, 1.572, 22.321], [1.904, 3.767, 17.887], [7.766, 1.264, 17.549], [8.611, 4.156, 23.421], [5.354, 0.16, 19.731], [7.081, 4.248, 19.434], [6.169, 2.116, 16.574], [10.359, 1.569, 22.32], [5.108, 5.407, 21.835], [6.962, 3.798, 15.829], [8.649, 3.339, 14.648], [4.214, 5.053, 14.874], [5.77, 5.436, 16.282], [5.227, 9.872, 14.938], [1.887, 8.828, 19.228], [8.773, 0.166, 15.934], [3.285, 10.324, 15.796], [2.258, 8.988, 14.452], [8.535, 0.651, 19.507], [0.331, 8.115, 14.131], [9.789, 4.882, 16.17], [9.966, 2.343, 13.016], [6.948, 9.136, 16.893], [6.602, 0.261, 13.19], [7.436, 1.465, 14.892], [10.175, 7.658, 16.48], [3.628, 7.202, 14.363], [5.691, 7.338, 15.28], [9.959, 2.072, 16.09], [10.057, 4.246, 19.099]]}, "structure_after_r2SCAN": {"cell_angstrom": [10.5, 10.5, 29.0], "elements": "O O O O O Si Si O Si Si Si Si O O O O O O Si O O O Si O Si Si O Si Si O O O O O O Si O O O O Si O O O O Si Si Si O O O Si Si Si O O O O O O O Si O O O Si O O Si Si O O Hf O O O Hf Hf O O O O Hf O O Hf O O Hf O Hf O O O Hf O O O O O Hf Hf O O O O O O O Hf O O O O O O O Hf Hf Hf Hf O O O O O Hf O O Hf Hf O O Hf Hf O O Hf Hf O Hf Hf O O Lu O Lu O O Lu Dy O Lu Lu O O O Dy O O Lu O O O", "tags": "00011101110100101100001110110011101000110001010010101100001001111000111112211211212111211122221112222112222221121112112221112222221211211211122111111111111111111111", "positions_angstrom": [[0.65, 7.372, 8.604], [7.923, 1.244, 8.833], [8.606, 9.774, 5.82], [0.27, 4.667, 11.888], [3.063, -0.065, 10.643], [7.577, 6.973, 9.99], [7.054, 9.508, 6.262], [7.443, 5.651, 10.892], [8.119, 2.832, 9.216], [9.396, 6.377, 15.608], [3.577, 5.791, 7.195], [6.636, 8.723, 15.082], [9.646, 9.429, 8.127], [1.666, 3.479, 5.268], [6.465, 8.014, 10.493], [0.365, 2.667, 7.366], [8.296, 3.918, 12.564], [3.895, 7.49, 10.152], [6.63, 6.561, 6.998], [2.725, 1.775, 6.889], [2.504, 6.864, 6.596], [7.392, 6.573, 8.442], [10.099, 0.745, 12.477], [0.842, 0.88, 11.44], [6.27, 4.505, 10.967], [6.426, 0.661, 8.57], [5.546, 0.586, 9.919], [9.611, 3.552, 11.748], [10.016, 9.482, 6.559], [9.395, 3.806, 5.495], [9.411, 3.089, 10.196], [9.017, 7.704, 10.149], [4.598, 2.011, 15.177], [0.58, 0.2, 6.376], [4.708, 1.446, 12.322], [1.262, 1.297, 7.379], [8.175, 3.65, 7.808], [7.003, 2.709, 5.569], [6.816, 3.246, 10.086], [5.044, 5.124, 10.077], [0.353, 3.848, 6.219], [1.536, 0.612, 8.808], [5.041, 6.431, 7.286], [5.634, 4.054, 12.372], [3.737, 4.37, 6.449], [5.034, 7.943, 11.251], [5.783, 1.675, 5.878], [3.136, 2.977, 5.884], [8.018, 6.298, 16.47], [4.432, 2.27, 5.151], [2.416, 3.686, 13.158], [7.929, 3.869, 6.222], [3.615, 5.868, 10.026], [1.513, 0.019, 10.288], [6.676, 9.743, 7.835], [6.801, 7.912, 6.093], [5.627, 1.62, 7.512], [6.175, 0.134, 5.436], [5.045, 9.493, 11.845], [0.434, 5.36, 6.836], [0.163, 8.031, 6.143], [10.178, 8.428, 9.306], [0.668, 9.135, 10.383], [9.388, 6.676, 14.058], [4.84, 7.022, 12.511], [0.928, 6.899, 7.049], [2.892, 5.455, 8.626], [7.207, 5.324, 6.111], [4.498, 0.376, 11.142], [1.754, 4.996, 12.449], [2.64, 5.34, 11.161], [1.781, 6.314, 13.415], [0.453, 3.457, 16.921], [2.001, -0.007, 21.475], [10.746, 8.098, 23.486], [7.099, 6.468, 19.856], [7.136, 7.787, 18.156], [3.748, 1.41, 21.959], [9.086, 7.203, 18.519], [5.413, 3.53, 17.513], [7.25, 0.04, 23.43], [3.718, 8.256, 16.312], [10.746, 6.658, 21.962], [7.524, 9.409, 19.22], [7.841, 9.157, 14.078], [8.939, 5.358, 19.433], [5.497, 7.773, 21.672], [5.226, 8.672, 18.771], [3.738, 7.538, 18.111], [5.221, 0.868, 17.593], [5.498, 9.246, 23.06], [9.009, 5.244, 21.476], [3.748, 0.04, 23.432], [8.995, 7.77, 21.674], [3.821, 2.38, 18.065], [3.723, 1.031, 19.735], [8.669, 0.421, 11.849], [7.244, 8.099, 23.488], [5.497, 2.524, 21.668], [7.249, 5.289, 23.431], [5.498, 3.996, 23.059], [2.1, 5.023, 19.333], [10.528, 9.744, 18.172], [10.751, 5.289, 23.436], [3.748, 5.291, 23.433], [3.749, 8.1, 23.486], [9.009, -0.007, 21.476], [2.0, 5.243, 21.476], [10.75, 0.038, 23.433], [0.479, 7.757, 18.156], [10.853, 1.336, 19.812], [8.998, 2.522, 21.673], [3.701, 6.283, 19.815], [2.448, 0.889, 17.405], [10.38, 10.286, 13.778], [1.997, 7.771, 21.675], [2.008, 6.326, 17.781], [4.297, 3.32, 13.609], [3.746, 6.661, 21.961], [7.245, 6.66, 21.962], [1.998, 9.246, 23.061], [0.462, 6.401, 19.854], [5.487, 6.267, 17.826], [3.818, 3.765, 19.58], [5.503, -0.003, 21.475], [10.75, 2.849, 23.483], [8.998, 9.244, 23.061], [7.246, 2.85, 23.485], [2.001, 2.521, 21.672], [2.0, 3.995, 23.06], [1.802, 0.13, 19.162], [3.75, 2.849, 23.485], [7.099, 1.376, 19.903], [5.639, 4.844, 19.343], [7.247, 1.412, 21.96], [2.302, 3.663, 17.548], [8.034, 1.127, 17.246], [9.001, 3.995, 23.06], [5.744, 0.015, 19.38], [7.469, 4.105, 19.127], [6.45, 1.962, 16.285], [10.749, 1.408, 21.959], [5.499, 5.246, 21.474], [7.181, 3.68, 15.578], [8.872, 3.28, 14.466], [4.325, 4.976, 14.753], [6.04, 5.349, 15.952], [5.533, 9.9, 14.782], [2.251, 8.691, 18.928], [9.039, 0.036, 15.642], [3.51, 10.286, 15.503], [2.437, 8.932, 14.178], [8.921, 0.528, 19.149], [0.52, 8.09, 13.801], [10.081, 4.832, 15.795], [10.13, 2.355, 12.855], [7.382, 9.005, 16.526], [6.838, 0.228, 12.907], [7.68, 1.369, 14.616], [10.475, 7.565, 16.144], [3.756, 7.109, 14.269], [5.92, 7.295, 15.023], [10.215, 2.002, 15.88], [10.424, 4.131, 18.697]]}, "notes_on_the_results": {"known_limit": "Where our DFT code holds a lanthanide's 4f shell in the core, it uses pslibrary's PAW files with an added f projector. That projector was set by agreement with VASP, so a repeat in VASP isn't wholly independent. "}, "run_times": ["melt and quench of 2 cells with the learned potential PET-MAD, 64 runs (164 atoms): 2,667 to 5,602 s each on 4 vCPUs (AMD EPYC, Intel Xeon).", "r²SCAN relaxation in our DFT code, 127 runs (164 atoms): 112 to 2,844 s each on 16 vCPUs (AMD EPYC, Intel Xeon).", "HSE06 single point in our DFT code, 4 runs (164 atoms): 563 to 2,771 s each on 16 vCPUs (AMD EPYC, Intel Xeon)."]}